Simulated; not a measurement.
{"series": "A metal's adatom takes a ligand from the terrace and desorbs (the metal and its face: Mo on Mo(110); the element that it takes: Cl; its other ligands, which are O atoms: 0; the atoms of that element on the cell's terrace: 4)", "what_changes": "the atoms of that element that it already has", "about": "These values are gathered from the members' own records, and the series may have further members that aren't given here. A pair of members is compared in the methods that have both. The methods disagree on it if two put it in opposite orders, each by more than any stated margin, and it's otherwise too close to tell if one is within that margin. Signs are counted likewise. A percentage is null where the mean size is within the margin. Agreement between methods doesn't show that they're right.", "quantities": [{"quantity": "the barrier to the ligand's uptake, from the lowest earlier minimum, in eV", "methods_and_checks": ["Plane-wave PAW DFT on slabs in the DFT code, with no zero-point terms. A learned potential proposed the structures, r²SCAN+rVV10 converged them, and any other method is a single point on those. This sort of step hasn't been checked against measurements. In a related check of 14 measured bonds of H, O, Cl and I atoms to metals, r²SCAN+rVV10 overbound by a mean 12% (28% in the four with a halogen), where RPBE erred by 5%. RPBE has no dispersion term, so can put a state that dispersion binds, as it does a large adsorbed molecule, far too high. The methods' agreement is therefore also counted without it. Each member's path starts from just one arrangement. So a difference of several tenths of an eV, or as much as a barrier itself, may only reflect the side from which the ligand comes, or a missed path."], "members": [{"member": "1", "note": "Its own record lists a doubt. Its path ends 0.37 eV above the lowest adsorbed product found.", "r²SCAN+rVV10": 0.29, "rev-vdW-DF2": 0.26, "RPBE": 0.3}, {"member": "2", "note": "Another ligand's bond also changes on the way, so the path isn't that of this uptake alone."}, {"member": "3", "note": "Its own record lists a doubt. One of its adsorbed product's ligands still sits in a hollow of the terrace. Its path ends 0.15 eV above the lowest adsorbed product found.", "r²SCAN+rVV10": 0.42, "rev-vdW-DF2": 0.35, "RPBE": 0.56}, {"member": "4", "note": "No path was found. One of its adsorbed product's ligands still sits in a hollow of the terrace."}], "agreement": {"margin": 0.03, "all methods but RPBE": {"on_each_member's_sign": {"agree": 2, "disagree": 0}, "on_each_pair's_order": {"agree": 1, "disagree": 0}}, "all methods": {"on_each_member's_sign": {"agree": 2, "disagree": 0}, "on_each_pair's_order": {"agree": 1, "disagree": 0}}, "rev-vdW-DF2 against r²SCAN+rVV10": {"on_each_member's_sign": {"agree": 2, "disagree": 0}, "on_each_pair's_order": {"agree": 1, "disagree": 0}, "mean_difference": -0.05, "mean_absolute_difference_as_percent_of_the_mean_size": 14.1, "mean_absolute_difference_in_changes_between_members_as_percent_of_their_mean_size": 30.8}, "RPBE against r²SCAN+rVV10": {"on_each_member's_sign": {"agree": 2, "disagree": 0}, "on_each_pair's_order": {"agree": 1, "disagree": 0}, "mean_difference": 0.075, "mean_absolute_difference_as_percent_of_the_mean_size": 21.1, "mean_absolute_difference_in_changes_between_members_as_percent_of_their_mean_size": 100.0}}}, {"quantity": "the reaction energy of the ligand's uptake, to the lowest adsorbed product found, in eV", "methods_and_checks": ["Plane-wave PAW DFT on slabs in the DFT code, with no zero-point terms. A learned potential proposed the structures, r²SCAN+rVV10 converged them, and any other method is a single point on those. This sort of step hasn't been checked against measurements. In a related check of 14 measured bonds of H, O, Cl and I atoms to metals, r²SCAN+rVV10 overbound by a mean 12% (28% in the four with a halogen), where RPBE erred by 5%. RPBE has no dispersion term, so can put a state that dispersion binds, as it does a large adsorbed molecule, far too high. The methods' agreement is therefore also counted without it."], "members": [{"member": "1", "note": "Its own record lists a doubt.", "r²SCAN+rVV10": -0.16, "rev-vdW-DF2": -0.23, "RPBE": -0.31}, {"member": "2", "note": "Its own record lists a doubt.", "r²SCAN+rVV10": 0.64, "rev-vdW-DF2": 0.69, "RPBE": 0.77}, {"member": "3", "note": "Its own record lists a doubt. One of its adsorbed product's ligands still sits in a hollow of the terrace.", "r²SCAN+rVV10": 0.03, "rev-vdW-DF2": -0.07, "RPBE": 0.01}, {"member": "4", "note": "Its own record lists a doubt. One of its adsorbed product's ligands still sits in a hollow of the terrace.", "r²SCAN+rVV10": 0.9, "rev-vdW-DF2": 0.86, "RPBE": 0.73}], "agreement": {"margin": 0.03, "all methods but RPBE": {"on_each_member's_sign": {"agree": 3, "disagree": 0, "too_close_to_tell": 1}, "on_each_pair's_order": {"agree": 6, "disagree": 0}}, "all methods": {"on_each_member's_sign": {"agree": 3, "disagree": 0, "too_close_to_tell": 1}, "on_each_pair's_order": {"agree": 5, "disagree": 1}}, "rev-vdW-DF2 against r²SCAN+rVV10": {"on_each_member's_sign": {"agree": 3, "disagree": 0, "too_close_to_tell": 1}, "on_each_pair's_order": {"agree": 6, "disagree": 0}, "mean_difference": -0.04, "mean_absolute_difference_as_percent_of_the_mean_size": 15.0, "mean_absolute_difference_in_changes_between_members_as_percent_of_their_mean_size": 12.7}, "RPBE against r²SCAN+rVV10": {"on_each_member's_sign": {"agree": 3, "disagree": 0, "too_close_to_tell": 1}, "on_each_pair's_order": {"agree": 5, "disagree": 1}, "mean_difference": -0.0525, "mean_absolute_difference_as_percent_of_the_mean_size": 27.2, "mean_absolute_difference_in_changes_between_members_as_percent_of_their_mean_size": 27.2}}}, {"quantity": "the desorption energy of the lowest adsorbed product found, in eV", "methods_and_checks": ["Plane-wave PAW DFT on slabs in the DFT code, with no zero-point terms. A learned potential proposed the structures, r²SCAN+rVV10 converged them, and any other method is a single point on those. This sort of step hasn't been checked against measurements. In a related check of 14 measured bonds of H, O, Cl and I atoms to metals, r²SCAN+rVV10 overbound by a mean 12% (28% in the four with a halogen), where RPBE erred by 5%. RPBE has no dispersion term, so can put a state that dispersion binds, as it does a large adsorbed molecule, far too high. The methods' agreement is therefore also counted without it."], "members": [{"member": "1", "note": "Its own record lists a doubt.", "r²SCAN+rVV10": 5.78, "rev-vdW-DF2": 6.14, "RPBE": 4.53}, {"member": "2", "note": "Its own record lists a doubt.", "r²SCAN+rVV10": 5.45, "rev-vdW-DF2": 5.41, "RPBE": 3.35}, {"member": "3", "note": "Its own record lists a doubt. One of its adsorbed product's ligands still sits in a hollow of the terrace.", "r²SCAN+rVV10": 5.89, "rev-vdW-DF2": 5.72, "RPBE": 3.46}, {"member": "4", "note": "Its own record lists a doubt. One of its adsorbed product's ligands still sits in a hollow of the terrace.", "r²SCAN+rVV10": 6.98, "rev-vdW-DF2": 6.4, "RPBE": 3.97}], "agreement": {"margin": 0.03, "all methods but RPBE": {"on_each_member's_sign": {"agree": 4, "disagree": 0}, "on_each_pair's_order": {"agree": 5, "disagree": 1}}, "all methods": {"on_each_member's_sign": {"agree": 4, "disagree": 0}, "on_each_pair's_order": {"agree": 4, "disagree": 2}}, "rev-vdW-DF2 against r²SCAN+rVV10": {"on_each_member's_sign": {"agree": 4, "disagree": 0}, "on_each_pair's_order": {"agree": 5, "disagree": 1}, "mean_difference": -0.108, "mean_absolute_difference_as_percent_of_the_mean_size": 4.8, "mean_absolute_difference_in_changes_between_members_as_percent_of_their_mean_size": 62.8}, "RPBE against r²SCAN+rVV10": {"on_each_member's_sign": {"agree": 4, "disagree": 0}, "on_each_pair's_order": {"agree": 4, "disagree": 2}, "mean_difference": -2.2, "mean_absolute_difference_as_percent_of_the_mean_size": 36.5, "mean_absolute_difference_in_changes_between_members_as_percent_of_their_mean_size": 119.4}}}, {"quantity": "the reaction energy, to the product in the gas, in eV", "methods_and_checks": ["Plane-wave PAW DFT on slabs in the DFT code, with no zero-point terms. A learned potential proposed the structures, r²SCAN+rVV10 converged them, and any other method is a single point on those. This sort of step hasn't been checked against measurements. In a related check of 14 measured bonds of H, O, Cl and I atoms to metals, r²SCAN+rVV10 overbound by a mean 12% (28% in the four with a halogen), where RPBE erred by 5%. RPBE has no dispersion term, so can put a state that dispersion binds, as it does a large adsorbed molecule, far too high. The methods' agreement is therefore also counted without it."], "members": [{"member": "1", "note": "Its own record lists a doubt.", "r²SCAN+rVV10": 5.62, "rev-vdW-DF2": 5.91, "RPBE": 4.21}, {"member": "2", "note": "Its own record lists a doubt.", "r²SCAN+rVV10": 6.09, "rev-vdW-DF2": 6.1, "RPBE": 4.11}, {"member": "3", "note": "Its own record lists a doubt. One of its adsorbed product's ligands still sits in a hollow of the terrace.", "r²SCAN+rVV10": 5.92, "rev-vdW-DF2": 5.65, "RPBE": 3.48}, {"member": "4", "note": "Its own record lists a doubt. One of its adsorbed product's ligands still sits in a hollow of the terrace.", "r²SCAN+rVV10": 7.88, "rev-vdW-DF2": 7.25, "RPBE": 4.7}], "agreement": {"margin": 0.03, "all methods but RPBE": {"on_each_member's_sign": {"agree": 4, "disagree": 0}, "on_each_pair's_order": {"agree": 5, "disagree": 1}}, "all methods": {"on_each_member's_sign": {"agree": 4, "disagree": 0}, "on_each_pair's_order": {"agree": 4, "disagree": 2}}, "rev-vdW-DF2 against r²SCAN+rVV10": {"on_each_member's_sign": {"agree": 4, "disagree": 0}, "on_each_pair's_order": {"agree": 5, "disagree": 1}, "mean_difference": -0.15, "mean_absolute_difference_as_percent_of_the_mean_size": 4.7, "mean_absolute_difference_in_changes_between_members_as_percent_of_their_mean_size": 43.7}, "RPBE against r²SCAN+rVV10": {"on_each_member's_sign": {"agree": 4, "disagree": 0}, "on_each_pair's_order": {"agree": 4, "disagree": 2}, "mean_difference": -2.25, "mean_absolute_difference_as_percent_of_the_mean_size": 35.3, "mean_absolute_difference_in_changes_between_members_as_percent_of_their_mean_size": 83.0}}}]}